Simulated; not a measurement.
{"formula": "PbCo2SbO6", "space_group": "R3", "property": "magnetic ground state among collinear orders", "method": {"name": "r²SCAN+U (U = 2.3 eV on Co)", "program": "dft", "known_error": "On oxides and halides with a U in our tests, it told rightly whether a magnet has a net moment or is an antiferromagnet in 158 of 184, missed measured ordered moments by 0.3 μB on average, and gave an order to 10 of 11 that really have none. Its competing phases and elements may have used any of our builds. Put on one zero, their energies agreed within 0.13 meV per atom in nine of ten, but about one magnetic run in fifty ended in another state."}, "notes": ["The moments are spins alone, and a site's is that within a sphere whose radius is about 0.4 of its atom's shortest bond.", "A label such as Co2 counts that element's sites, in the structure's order.", "The values with spin–orbit coupling rest on a further run, with no atom moved and the spins started along c. All the others leave it out.", "In our tests on oxides, the gap in r²SCAN with a U missed measured ones by 0.5 eV on average, and was about as often too wide as too narrow.", "The nearest spins form triangles, whose three spins can't all be opposed. So a non-collinear order, which this search leaves out, may be lower."], "caution": "Some of these results are doubtful; see the notes after them.", "structure": {"cell": {"a": 5.177, "c": 17.758}, "sites": [["Pb", "3a", 0, 0, 0], ["Co", "3a", 0, 0, 0.1741], ["Co", "3a", 0, 0, 0.8242], ["Sb", "3a", 0, 0, 0.5064], ["O", "9b", 0.006, 0.6798, 0.2292], ["O", "9b", 0.0126, 0.3689, 0.7798]], "relaxed_in": "r²SCAN+U (U = 2.3 eV on Co)", "starting_structure": "a calculated one from the Alexandria database"}, "values": {"magnetic_order": "antiferromagnetic", "kind_of_order_is_decided_in_this_method": true, "net_moment_μB_per_formula_unit": 0.0, "site_moments_μB": {"Co2": [2.57, -2.57], "O1": [0.04, -0.04], "O2": [0.04, -0.04]}, "with_spin_orbit": {"sizes_of_spin_moments_μB": {"Co": {"from": 0.01, "to": 2.57}}}, "without_it_on_the_same_k_points": {"sizes_of_spin_moments_μB": {"Co": {"from": 0.01, "to": 2.57}}}, "list_of_orders": [{"order": "the ground state's order (spins opposed in 2/3 of the Co2–Co2 pairs at 5.18 Å and half at 6.63 Å)", "energy_meV_per_magnetic_atom": -1.2}, {"order": "spins opposed in 2/3 of the Co2–Co2 pairs at 5.18 Å and 2/3 at 6.63 Å", "energy_meV_per_magnetic_atom": -1.1}, {"order": "spins opposed in 2/3 of the Co2–Co2 pairs at 5.18 Å and 1/3 at 6.63 Å", "energy_meV_per_magnetic_atom": -1.1}, {"order": "spins opposed in none of the Co2–Co2 pairs at 5.18 Å and all at 6.63 Å", "energy_meV_per_magnetic_atom": 0.0}, {"order": "parallel spins", "energy_meV_per_magnetic_atom": 0}]}, "ground_state": {"method": "r²SCAN+U", "program": "dft", "energy_above_hull_meV_per_atom": 64}, "notes_on_the_results": {"notes": ["By their coarse meshes of k-points, the list's energies can be several meV off.", "Spins are opposed in 2/3 of the Co2–Co2 pairs at 5.18 Å and in half at 6.63 Å.", "This is the lowest state found from 11 collinear starts. The list's distances and energies, per magnetic atom, are from rougher runs with fewer k-points, on the structure relaxed from parallel spins. With the full k-points, and relaxed only where that promised a gain, this state lies 1.2 meV per magnetic atom below parallel spins. Relaxing this order promised next to no gain, so its structure is the one to which the parallel start relaxed. The list leaves out the state without moments, which lies at +2223. The atoms that count as magnetic here are half of the Co.", "The electrons with a U may settle in several states, and this is the lowest that a search found in this cell. A run that starts from free atoms' orbitals, with high parallel spins, ends instead in a metal with moments of 1.1 μB. That lies 146 meV per atom above the lowest state that a search of the orbitals finds, with both on a starting guess that a learned potential had relaxed and DFT hadn't."]}}